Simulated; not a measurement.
{"formula": "Ba2AcPuO6", "space_group": "P2_1/c", "property": "relaxed structure and formation energy", "method": {"name": "r²SCAN+U (U = 1 eV on Pu)", "program": "dft", "known_error": "On 18 oxides and halides of Np and Pu in our tests, each left out of the fit of its elements' energies, it missed measured formation enthalpies by 0.04 eV per atom on average, but, partly against estimated enthalpies, it put some halides 0.05 to 0.27 too low."}, "notes": ["A learned potential took the relaxation's first steps, and DFT finished it. No distortion of lower symmetry was looked for, except any that an order of spins or orbitals brings, so the crystal may be unstable against one.", "The values with spin–orbit coupling rest on a further run, with no atom moved and the spins started along c. All the others leave it out.", "The hull is built from a list of measured and predicted phases of these elements, in the same method. Most of those were relaxed by a learned potential and then loosely by DFT, which in a few left the potential's cell as it was.", "The energies of the metals with a U, and of O₂, F₂ and Cl₂, each have a shift that is fitted to measured formation enthalpies.", "The density takes Pu's mass number as 244.", "A label such as O1 counts that element's sites, in the structure's order.", "The formation energy is relative to bcc Ba, fcc Ac, Pu's fitted energy and O₂'s fitted energy.", "The moments on plutonium are the spins alone, without the orbital moment, which opposes the spin and is usually as large or larger. The real moments on plutonium, and their order, may be quite different, or they may vanish.", "Actinium and plutonium have no stable isotopes, so this crystal is radioactive.", "Its gap is called direct or indirect in the zone of the magnetic cell, which is twice as large as the crystal's primitive cell and folds its bands.", "The formation energy isn't corrected for spin–orbit coupling.", "In our tests on NpO₂ and PuO₂, the gap in r²SCAN+U was 0.9 to 1.4 eV too narrow (against the measured gaps in McCleskey et al., J. Appl. Phys. 113, 013515, 2013).", "r²SCAN+U can choose the wrong magnetic order, or give one to a crystal that really has none."], "caution": "Some of these results are doubtful; see the notes after them.", "values": {"formation_energy_eV_per_atom": -3.304, "energy_above_hull_meV_per_atom": 0, "band_gap_eV": 2.11, "gap_is_direct": true, "least_direct_gap_eV": 2.11, "density_g_per_cm3": 7.75, "volume_Å3_per_atom": 18.03, "magnetic_order": "antiferromagnetic", "kind_of_order_is_decided_in_this_method": true, "net_moment_μB_per_formula_unit": 0.0, "band_gap_with_spin_orbit_eV": 2.02, "dimensions_of_bonding": 3, "is_polar": false, "nearest_neighbours_Å": {"Pu–O": 2.14, "Ac–O": 2.47, "Ba–O": 2.67}, "neighbours": {"Ba": "8 O at 2.67 to 3.25 Å [2 more O at 3.65 to 3.71 Å]", "Ac": "6 O (2 at 2.47, 2 at 2.48 and 2 at 2.49 Å) [AcO₆ octahedron, angles 87 to 93°]", "Pu": "6 O (2 at 2.14 and 4 at 2.16 Å) [PuO₆ octahedron]", "O1": "1 Pu at 2.16 Å, 1 Ac at 2.49 Å and 2 Ba at 2.67 and 2.86 Å", "O2": "1 Pu at 2.14 Å, 1 Ac at 2.47 Å and 3 Ba (1 at 2.71, 1 at 3.00 and 1 at 3.25 Å)", "O3": "1 Pu at 2.16 Å, 1 Ac at 2.48 Å and 3 Ba (1 at 2.69, 1 at 2.98 and 1 at 3.25 Å)"}, "shortest_distances_of_other_pairs_Å": {"Ba–Ac": 3.73, "Ba–Pu": 3.73}, "lowest_mixture_of_other_formulas": [{"formula": "Ba3PuO6", "space_group": "P2_1/c", "share_of_atoms": 0.5, "formation_energy_eV_per_atom": -3.025, "structure_is_by_analogy": true}, {"formula": "Ac2O3", "space_group": "P-3m1", "share_of_atoms": 0.25, "formation_energy_eV_per_atom": -3.688, "structure_is_from": "the Materials Project"}, {"formula": "BaPuO3", "space_group": "Pnma", "share_of_atoms": 0.25, "formation_energy_eV_per_atom": -3.381, "structure_is_from": "the Materials Project"}], "energy_above_that_mixture_meV_per_atom": -24}, "structure": {"cell": {"a": 6.321, "b": 6.372, "c": 10.922, "beta": 124.94}, "sites": [["Ba", "4e", 0.2597, 0.0325, 0.7498], ["Ac", "2a", 0, 0, 0], ["Pu", "2d", 0.5, 0, 0.5], ["O", "4e", 0.1767, 0.0313, 0.2696], ["O", "4e", 0.279, 0.6955, 0.0474], ["O", "4e", 0.3614, 0.2295, 0.0539]], "relaxed_in": "r²SCAN+U (U = 1 eV on Pu)", "before_relaxation": {"source": "a calculated one from the Alexandria database", "space_group": "P2_1/c", "cell": {"a": 6.355, "b": 6.413, "c": 10.987, "beta": 124.88}, "sites": [["Ba", "4e", 0.2599, 0.0328, 0.75], ["Ac", "2a", 0, 0, 0], ["Pu", "2d", 0.5, 0, 0.5], ["O", "4e", 0.1803, 0.0301, 0.2693], ["O", "4e", 0.2788, 0.6966, 0.0453], ["O", "4e", 0.3573, 0.2306, 0.0521]]}}, "notes_on_the_results": {"notes": ["Through its 8 O, Ba shares faces with 1 Ac and 1 Pu, edges with 4 Ba, 2 Ac and 2 Pu, and corners with 6 Ba, 1 Ac and 1 Pu. Through its 6 O, Ac shares faces with 2 Ba, edges with 4 Ba, and corners with 2 Ba and 6 Pu. Through its 6 O, Pu shares faces with 2 Ba, edges with 4 Ba, and corners with 2 Ba and 6 Ac.", "Another structure of this formula, one built by analogy with a form of Ba₂LaPuO₆, in space group Fm-3m, lies 91 meV per atom above the crystal.", "Occupations of the f shells' natural orbitals, out of 1 for each spin, with U = 1 eV on Pu: Pu, majority 0.99 × 3, 0.32, 0.31 × 2, 0.01 and minority 0.21, 0.20 × 2, 0.07 × 3, 0.00. These 5f orbitals are found without spin–orbit coupling, which would mix them, so the real states are combinations of them.", "The electrons with a U may settle in several states, and this is the lowest that a search found in this cell."]}, "run_times": {"relaxation_and_ground_state": ["The learned potential PET-OMat, first guess at the structure, which DFT may not use (20 atoms): 13 s on 4 vCPUs (AMD EPYC).", "r²SCAN+U single point, 4 runs (20 atoms): from 77 s (36 k-points, light settings) to 5.1 min (36 k-points, spin-polarised) on 4 vCPUs (Intel Xeon), summing to 12 min.", "r²SCAN+U single point, 17 runs (spin-polarised): from 13 s (20 atoms, 36 k-points, light settings) to 3.2 min (40 atoms, 54 k-points) on 16 vCPUs, summing to 16 min.", "r²SCAN+U search for the lowest filling of the orbitals (20 atoms, 8 k-points, spin-polarised, light settings): 2.1 min on 4 vCPUs (Intel Xeon).", "r²SCAN+U search for the lowest filling of the orbitals (40 atoms, 9 k-points, spin-polarised, light settings): 24 s on 16 vCPUs (Intel Xeon).", "r²SCAN+U relaxation (20 atoms, 36 k-points, spin-polarised, 6 steps): 2.3 min on 16 vCPUs (Intel Xeon).", "r²SCAN+U single point with band energies, 3 runs (40 atoms, spin-polarised): from 59 s (12 k-points, bands at 10 k-points) to 5.2 min (54 k-points, bands at 46 k-points) on 16 vCPUs, summing to 8.0 min.", "r²SCAN+U+SOC single point with band energies (40 atoms, 12 k-points, bands at 10 k-points): 30 min on 16 vCPUs (Intel Xeon).", "Together these used 16 vCPU-hours."]}}